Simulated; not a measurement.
{"series": "Thermal ALD on Cu(111) with HI and then H2", "what_changes": "the metal's precursor", "about": "These values are gathered from the members' own records, and the series may have further members that aren't given here. A pair of members is compared in the methods that have both. The methods disagree on it if two put it in opposite orders, each by more than any stated margin, and it's otherwise too close to tell if one is within that margin. Signs are counted likewise. A percentage is null where the mean size is within the margin. Agreement between methods doesn't show that they're right.", "quantities": [{"quantity": "the lowest temperature at which the film grows, limited or not, in K", "methods_and_checks": ["Our own mean-field simulations of thermal ALD on one face of the film, every 25 °C from 50 to 650 °C, with rate constants from plane-wave DFT: rev-vdW-DF2's structures and vibrations, and each functional's single points. The model has only the film's own surface and buries free carbon only where a quantity says so, so it can miss the decomposition that ends a real window. It assumes that by-products never return, so that an uphill cycle can run, that a dose of Si or B limits itself, and that just one layer of a compound film can react in a cycle, and mixes freely. It also assumes that H and a co-reactant's own species don't crowd the precursor's, though in DFT's layers they do. Many windows rest on that, so a note gives rev-vdW-DF2's value with shared crowding where it differs. Each cycle has its own list of steps, whose choice can change a carbon-bearing precursor's growth hundreds of times, and decide whether there is any. A full layer can jam, since a step's products need their whole size in it, which can give a false lack of growth. Growth can be very sensitive to those sizes: making one residue 7% smaller cut one cycle's a hundredfold, and giving fragments that differ only in H their own sizes, in place of one, moved some onsets by over 200 K, in several functionals alike. Growth counts as the film's where it's near its composition, the precursor doesn't go on depositing with its residues, and no one foreign solid stays favoured, with over one atom a nm² of its foreign elements on the face, through all the doses (in unlimited growth, the precursor's) of the last cycle, or of most of the last ones where they swing. One usually is after some dose, so a real film may be impure. Growth doesn't count as self-limited where a longer dose of the precursor, or of a co-reactant with Al or Zn, was found to raise the deposit steeply, to several layers. All four functionals put every checked deposition from a halide, a carbonyl or RuO4 too far uphill, by about half of its enthalpy's mean size, so a lack of growth, or etching, may be false even where they agree. This model missed our pass mark against published processes (70% of each outcome right, and temperatures within 50 K, better than guessing their median and 75% in order). So did an earlier version, whose cases guided its changes. It ran at its own doses, on flat faces, and is fitted to no case, but wasn't built blind to any. Growth counted, self-limited or not, at any temperature that the paper tried, unless one foreign solid stayed favoured. The figures are rev-vdW-DF2's. Its new cases are too few for a pass. Of 6 processes that grew the metal, it grew it in 3, but all of those are just old cases with one more dose. In 6 that grew an oxide or a nitride, it grew no metal, but nothing else either. For 7 precursors, its temperatures of decomposition were a mean 219 K from the published ones (42% of the absolute temperature; +162 K with its sign), or 120 K (23%; +40 K) if their carbon can become graphite, against 85 K for guessing their median. Many of the published ones are only upper bounds, and one is disputed. On the old cases, which are no test of the changes, it grew the metal in 19 of the 24 that did (RPBE in 4, and rev-vdW-DF2 in 2 if every adsorbate crowds every other), and wrongly in 3 of the 11 that didn't. It was off by 78 K (16%; +58 K) in 18 lowest reported temperatures of growth, against 47 K for guessing, and by 267 K (50%; +255 K) in 8 of decomposition, or 126 K (24%; +37 K) with graphite, against 86 K. Temperatures outside 50 to 650 °C count as those ends, and without graphite 9 of the 15 precursors didn't decompose below 650 °C. Most of the processes that grew the metal burn the ligands of Ru, Rh or Ir, and none confirms the model's growth from a chloride, or of a silicide or an aluminide. The model also missed our pass mark on published processes for Co, Cu, Ni, Pt, W and four nitrides, with no silicide or aluminide among them. They were listed beforehand, but the model was then changed after runs on closely related cycles, and a few weren't calculated. In rev-vdW-DF2 it grew the metal in 13 of 15 that did (7 if every adsorbate crowds every other, and 4 in RPBE), though two of those were only a Cu precursor's own decomposition. The count stayed at 13 until more of nitrogen's steps were added, which made it 14, but that came after these results had been seen, so the gain is no test. It grew the metal in just 2 of 12 more that had been set aside as poorer tests. It grew a conducting nitride in 2 of 10 that did, and only from 450 °C. Of 28 that gave an oxide, another nitride or nothing, it wrongly grew the conductor in 11 (4 with that crowding), and nothing in 14. With O₂ or O₃ as the only co-reactant, all 12 processes of Co, Cu, Ni and W really gave oxides, but it gave the metal in 7. It was off by a mean 122 K (23% of the absolute temperature; +89 K with its sign) in 11 lowest reported temperatures of growth, most of all on the nitrides, against 79 K for guessing their median. In 11 temperatures of decomposition, many only bounds and none on Cu or Ni, it was off by 264 K (51%; +264 K), or 135 K (26%; +84 K) with graphite, against 66 K. Those figures count as 650 °C the 2 that didn't grow below that, and the 7 that didn't decompose (1 with graphite)."], "members": [{"member": "Cu(P(CH3)3)(acac)", "note": "None up to 923 K in RPBE. Perhaps lower in rev-vdW-DF2. With shared crowding, 623 K. The cycles already deposit from 323 K in r²SCAN+rVV10 (solid CuI) and 323 K in optB88-vdW (solid CuI), and only the favouring of that solid keeps this from counting. How much of it would form wasn't calculated. At 50 °C rev-vdW-DF2 favours solid CuI after HI, by 0.03 eV an atom. The model keeps such atoms on top, for another dose to remove, so a real film may be less pure, or that solid. The precursor's carbon has no sink in the model's main runs, so any that stays shuts the face, and limits the growth by assumption. A lack of deposition by the precursor alone, or a window's upper end, is therefore no sign that it's stable. In the other limit, if its carbon can also become graphite with no barrier, which may be too easy, the precursor alone first goes on depositing at 50 °C in rev-vdW-DF2. Growth counts as self-limited at 450 to 500 °C in rev-vdW-DF2; 450 to 650 °C in r²SCAN+rVV10; 475 to 500 °C in optB88-vdW, though it's unlimited at a lower temperature. Only thresholds tell the two apart, so it may still rise in step with the dose. Up to 400 °C the film is etched as CuI in only some functionals (250 to 400 °C in RPBE), so that may be their error. At 250 °C that gas's vapour pressure is about 1e-9 Pa in rev-vdW-DF2, 1e-13 Pa in r²SCAN+rVV10, 1e-9 Pa in optB88-vdW and 1e-1 Pa in RPBE.", "rev-vdW-DF2": 323.0}, {"member": "Cu(P(CH3)3)Cp", "note": "None up to 923 K in RPBE. Perhaps lower in rev-vdW-DF2. With shared crowding, 623 K. The cycles already deposit from 323 K in r²SCAN+rVV10 (solid CuI) and 348 K in optB88-vdW (solid CuI), and only the favouring of that solid keeps this from counting. How much of it would form wasn't calculated. The model keeps such atoms on top, for another dose to remove, so a real film may be less pure, or that solid. As the precursor lands, a ligand already lets go of much of its hold on the metal, so its binding includes that, and its first barriers aren't those of the whole molecule. Whether a search finds such a form is partly chance, and can make similar precursors' binding differ by over 2 eV. The precursor's carbon has no sink in the model's main runs, so any that stays shuts the face, and limits the growth by assumption. A lack of deposition by the precursor alone, or a window's upper end, is therefore no sign that it's stable. In the other limit, if its carbon can also become graphite with no barrier, which may be too easy, the precursor alone first goes on depositing at 400 °C in rev-vdW-DF2. Up to 400 °C the film is etched as CuI in only some functionals (250 to 400 °C in RPBE), so that may be their error. At 250 °C that gas's vapour pressure is about 1e-9 Pa in rev-vdW-DF2, 1e-13 Pa in r²SCAN+rVV10, 1e-9 Pa in optB88-vdW and 1e-1 Pa in RPBE.", "rev-vdW-DF2": 323.0}, {"member": "Cu(acac)2", "note": "None up to 923 K in RPBE. Perhaps lower in rev-vdW-DF2. With shared crowding, 648 K. The cycles already deposit from 348 K in r²SCAN+rVV10 (solid CuI) and 348 K in optB88-vdW (solid CuI), and only the favouring of that solid keeps this from counting. How much of it would form wasn't calculated. As the precursor lands, a ligand already lets go of much of its hold on the metal, so its binding includes that, and its first barriers aren't those of the whole molecule. Whether a search finds such a form is partly chance, and can make similar precursors' binding differ by over 2 eV. The precursor's carbon has no sink in the model's main runs, so any that stays shuts the face, and limits the growth by assumption. A lack of deposition by the precursor alone, or a window's upper end, is therefore no sign that it's stable. In the other limit, if its carbon can also become graphite with no barrier, which may be too easy, the precursor alone first goes on depositing at 450 °C in rev-vdW-DF2. Up to 400 °C the film is etched as CuI in only some functionals (250 to 400 °C in RPBE), so that may be their error. At 250 °C that gas's vapour pressure is about 1e-9 Pa in rev-vdW-DF2, 1e-13 Pa in r²SCAN+rVV10, 1e-9 Pa in optB88-vdW and 1e-1 Pa in RPBE.", "rev-vdW-DF2": 323.0}, {"member": "Cu(dmap)2", "note": "None up to 923 K in RPBE. Perhaps lower in rev-vdW-DF2. With shared crowding, 573 K. The cycles already deposit from 323 K in r²SCAN+rVV10 (solid CuI) and 323 K in optB88-vdW (solid CuI), and only the favouring of that solid keeps this from counting. How much of it would form wasn't calculated. At 50 °C rev-vdW-DF2 favours solid CuI after HI, by 0.03 eV an atom. The model keeps such atoms on top, for another dose to remove, so a real film may be less pure, or that solid. Published ALD with this precursor runs at 80 to 175 °C, so any deposition by itself there, and the unlimited growth that follows from it, are probably false. As the precursor lands, a ligand already lets go of much of its hold on the metal, so its binding includes that, and its first barriers aren't those of the whole molecule. Whether a search finds such a form is partly chance, and can make similar precursors' binding differ by over 2 eV. The precursor's carbon has no sink in the model's main runs, so any that stays shuts the face, and limits the growth by assumption. A lack of deposition by the precursor alone, or a window's upper end, is therefore no sign that it's stable. In the other limit, if its carbon can also become graphite with no barrier, which may be too easy, the precursor alone first goes on depositing at 50 °C in rev-vdW-DF2. Up to 400 °C the film is etched as CuI in only some functionals (250 to 400 °C in RPBE), so that may be their error. At 250 °C that gas's vapour pressure is about 1e-9 Pa in rev-vdW-DF2, 1e-13 Pa in r²SCAN+rVV10, 1e-9 Pa in optB88-vdW and 1e-1 Pa in RPBE.", "rev-vdW-DF2": 323.0}, {"member": "Cu(hfac)(cod)", "note": "None up to 923 K in RPBE. Perhaps lower in rev-vdW-DF2. With shared crowding, 673 K. The cycles already deposit from 323 K in r²SCAN+rVV10 (solid CuI) and 323 K in optB88-vdW (solid CuI), and only the favouring of that solid keeps this from counting. How much of it would form wasn't calculated. At 400 °C rev-vdW-DF2 favours solid C after Cu(hfac)(cod), by 1.83 eV an atom. The model keeps such atoms on top, for another dose to remove, so a real film may be less pure, or that solid. As the precursor lands, a ligand already lets go of much of its hold on the metal, so its binding includes that, and its first barriers aren't those of the whole molecule. Whether a search finds such a form is partly chance, and can make similar precursors' binding differ by over 2 eV. The precursor's carbon has no sink in the model's main runs, so any that stays shuts the face, and limits the growth by assumption. A lack of deposition by the precursor alone, or a window's upper end, is therefore no sign that it's stable. In the other limit, if its carbon can also become graphite with no barrier, which may be too easy, the precursor alone first goes on depositing at 50 °C in rev-vdW-DF2. CuF leaves as fast as its vapour pressure in the model allows at 625 to 650 °C in r²SCAN+rVV10. That rate is an upper bound, and the pressure can be several powers of ten off, so any etching, onset or end of growth there is unsure. Growth counts as self-limited at 175 to 450 °C in rev-vdW-DF2; 200 to 575 °C in r²SCAN+rVV10; 350 to 450 °C in optB88-vdW, though it's unlimited at a lower temperature. Only thresholds tell the two apart, so it may still rise in step with the dose. Up to 400 °C the film is etched as CuI in only some functionals (250 to 400 °C in RPBE), so that may be their error. At 250 °C that gas's vapour pressure is about 1e-9 Pa in rev-vdW-DF2, 1e-13 Pa in r²SCAN+rVV10, 1e-9 Pa in optB88-vdW and 1e-1 Pa in RPBE.", "rev-vdW-DF2": 323.0}, {"member": "Cu(hfac)(vtms)", "note": "None up to 923 K in RPBE. Perhaps lower in rev-vdW-DF2. With shared crowding, 698 K. The cycles already deposit from 348 K in optB88-vdW (solid CuI), and only the favouring of that solid keeps this from counting. How much of it would form wasn't calculated. The precursor's carbon has no sink in the model's main runs, so any that stays shuts the face, and limits the growth by assumption. A lack of deposition by the precursor alone, or a window's upper end, is therefore no sign that it's stable. In the other limit, if its carbon can also become graphite with no barrier, which may be too easy, the precursor alone still stops up to 650 °C in rev-vdW-DF2. Other residues, or fragments that don't reach bare C, can still shut the face, so that is no sign of stability either. CuF leaves as fast as its vapour pressure in the model allows at 625 to 650 °C in r²SCAN+rVV10. That rate is an upper bound, and the pressure can be several powers of ten off, so any etching, onset or end of growth there is unsure. Up to 400 °C the film is etched as CuI in only some functionals (250 to 400 °C in RPBE), so that may be their error. At 250 °C that gas's vapour pressure is about 1e-9 Pa in rev-vdW-DF2, 1e-13 Pa in r²SCAN+rVV10, 1e-9 Pa in optB88-vdW and 1e-1 Pa in RPBE.", "rev-vdW-DF2": 323.0}, {"member": "Cu(hfac)2", "note": "None up to 923 K in RPBE. Perhaps lower in rev-vdW-DF2. With shared crowding, none. The cycles already deposit from 348 K in optB88-vdW (solid CuI), and only the favouring of that solid keeps this from counting. How much of it would form wasn't calculated. As the precursor lands, a ligand already lets go of much of its hold on the metal, so its binding includes that, and its first barriers aren't those of the whole molecule. Whether a search finds such a form is partly chance, and can make similar precursors' binding differ by over 2 eV. The precursor's carbon has no sink in the model's main runs, so any that stays shuts the face, and limits the growth by assumption. A lack of deposition by the precursor alone, or a window's upper end, is therefore no sign that it's stable. In the other limit, if its carbon can also become graphite with no barrier, which may be too easy, the precursor alone still stops up to 650 °C in rev-vdW-DF2. Other residues, or fragments that don't reach bare C, can still shut the face, so that is no sign of stability either. CuF leaves as fast as its vapour pressure in the model allows at 625 to 650 °C in r²SCAN+rVV10. That rate is an upper bound, and the pressure can be several powers of ten off, so any etching, onset or end of growth there is unsure. Up to 400 °C the film is etched as CuI in only some functionals (250 to 400 °C in RPBE), so that may be their error. At 250 °C that gas's vapour pressure is about 1e-9 Pa in rev-vdW-DF2, 1e-13 Pa in r²SCAN+rVV10, 1e-9 Pa in optB88-vdW and 1e-1 Pa in RPBE.", "rev-vdW-DF2": 323.0}, {"member": "[Cu(Me-amd)]2", "note": "None up to 923 K in RPBE. Perhaps lower in rev-vdW-DF2. With shared crowding, 648 K. The cycles already deposit from 323 K in r²SCAN+rVV10 (solid CuI) and 323 K in optB88-vdW (solid CuI), and only the favouring of that solid keeps this from counting. How much of it would form wasn't calculated. As the precursor lands, a ligand already lets go of much of its hold on the metal, so its binding includes that, and its first barriers aren't those of the whole molecule. Whether a search finds such a form is partly chance, and can make similar precursors' binding differ by over 2 eV. The precursor's carbon has no sink in the model's main runs, so any that stays shuts the face, and limits the growth by assumption. A lack of deposition by the precursor alone, or a window's upper end, is therefore no sign that it's stable. Up to 400 °C the film is etched as CuI in only some functionals (250 to 400 °C in RPBE), so that may be their error. At 250 °C that gas's vapour pressure is about 1e-9 Pa in rev-vdW-DF2, 1e-13 Pa in r²SCAN+rVV10, 1e-9 Pa in optB88-vdW and 1e-1 Pa in RPBE.", "rev-vdW-DF2": 323.0}, {"member": "[Cu(iPr-amd)]2", "note": "None up to 923 K in RPBE. Perhaps lower in rev-vdW-DF2. With shared crowding, 648 K. The cycles already deposit from 323 K in r²SCAN+rVV10 (solid CuI) and 323 K in optB88-vdW (solid CuI), and only the favouring of that solid keeps this from counting. How much of it would form wasn't calculated. As the precursor lands, a ligand already lets go of much of its hold on the metal, so its binding includes that, and its first barriers aren't those of the whole molecule. Whether a search finds such a form is partly chance, and can make similar precursors' binding differ by over 2 eV. The precursor's carbon has no sink in the model's main runs, so any that stays shuts the face, and limits the growth by assumption. A lack of deposition by the precursor alone, or a window's upper end, is therefore no sign that it's stable. In the other limit, if its carbon can also become graphite with no barrier, which may be too easy, the precursor alone first goes on depositing at 50 °C in rev-vdW-DF2. Up to 400 °C the film is etched as CuI in only some functionals (250 to 400 °C in RPBE), so that may be their error. At 250 °C that gas's vapour pressure is about 1e-9 Pa in rev-vdW-DF2, 1e-13 Pa in r²SCAN+rVV10, 1e-9 Pa in optB88-vdW and 1e-1 Pa in RPBE.", "rev-vdW-DF2": 323.0}, {"member": "[CuCl]3", "note": "Perhaps lower in rev-vdW-DF2. With shared crowding, 598 K. The cycles already deposit from 323 K in r²SCAN+rVV10 (solid CuI) and 323 K in optB88-vdW (solid CuI), and only the favouring of that solid keeps this from counting. How much of it would form wasn't calculated. For this halide the functionals may err downhill. rev-vdW-DF2's enthalpy of 1/4 [CuCl]4(g) → Cu(s) + 1/2 Cl2(g) at 25 °C is 0.72 eV, 28% under ωB97M-V's 1.00 (which uses the metal's measured sublimation), and optB88-vdW's is near it. So their growth, above all by the precursor alone, may be false or begin too cold. In rev-vdW-DF2 CuCl's dose is over 10,000 times its vapour pressure at 50 °C, so it would probably just condense there. The model doesn't let it, so any growth there may be false. Up to 400 °C the film is etched as CuI in only some functionals (325 to 400 °C in RPBE), so that may be their error. At 325 °C that gas's vapour pressure is about 1e-6 Pa in rev-vdW-DF2, 1e-10 Pa in r²SCAN+rVV10, 1e-7 Pa in optB88-vdW and 1e1 Pa in RPBE.", "rev-vdW-DF2": 323.0, "RPBE": 423.0}, {"member": "[CuI]3", "note": "None up to 923 K in RPBE. With shared crowding, 573 K. For this halide the functionals may err downhill. rev-vdW-DF2's enthalpy of 1/4 [CuI]4(g) → Cu(s) + 1/2 I2(g) at 25 °C is 0.16 eV, 62% under ωB97M-V's 0.42 (which uses the metal's measured sublimation), and optB88-vdW's is near it. So their growth, above all by the precursor alone, may be false or begin too cold. In rev-vdW-DF2 CuI's dose is over 10,000 times its vapour pressure at 50 to 175 °C, so it would probably just condense there. The model doesn't let it, so any growth there may be false.", "rev-vdW-DF2": 548.0, "r²SCAN+rVV10": 598.0, "optB88-vdW": 548.0}]}, {"quantity": "the lowest temperature at which the precursor by itself goes on depositing its metal, or a carbide, nitride, oxide or phosphide of it, in K", "methods_and_checks": ["Our own mean-field simulations of thermal ALD on one face of the film, every 25 °C from 50 to 650 °C, with rate constants from plane-wave DFT: rev-vdW-DF2's structures and vibrations, and each functional's single points. The model has only the film's own surface and buries free carbon only where a quantity says so, so it can miss the decomposition that ends a real window. It assumes that by-products never return, so that an uphill cycle can run, that a dose of Si or B limits itself, and that just one layer of a compound film can react in a cycle, and mixes freely. It also assumes that H and a co-reactant's own species don't crowd the precursor's, though in DFT's layers they do. Many windows rest on that, so a note gives rev-vdW-DF2's value with shared crowding where it differs. Each cycle has its own list of steps, whose choice can change a carbon-bearing precursor's growth hundreds of times, and decide whether there is any. A full layer can jam, since a step's products need their whole size in it, which can give a false lack of growth. Growth can be very sensitive to those sizes: making one residue 7% smaller cut one cycle's a hundredfold, and giving fragments that differ only in H their own sizes, in place of one, moved some onsets by over 200 K, in several functionals alike. Growth counts as the film's where it's near its composition, the precursor doesn't go on depositing with its residues, and no one foreign solid stays favoured, with over one atom a nm² of its foreign elements on the face, through all the doses (in unlimited growth, the precursor's) of the last cycle, or of most of the last ones where they swing. One usually is after some dose, so a real film may be impure. Growth doesn't count as self-limited where a longer dose of the precursor, or of a co-reactant with Al or Zn, was found to raise the deposit steeply, to several layers. All four functionals put every checked deposition from a halide, a carbonyl or RuO4 too far uphill, by about half of its enthalpy's mean size, so a lack of growth, or etching, may be false even where they agree. This model missed our pass mark against published processes (70% of each outcome right, and temperatures within 50 K, better than guessing their median and 75% in order). So did an earlier version, whose cases guided its changes. It ran at its own doses, on flat faces, and is fitted to no case, but wasn't built blind to any. Growth counted, self-limited or not, at any temperature that the paper tried, unless one foreign solid stayed favoured. The figures are rev-vdW-DF2's. Its new cases are too few for a pass. Of 6 processes that grew the metal, it grew it in 3, but all of those are just old cases with one more dose. In 6 that grew an oxide or a nitride, it grew no metal, but nothing else either. For 7 precursors, its temperatures of decomposition were a mean 219 K from the published ones (42% of the absolute temperature; +162 K with its sign), or 120 K (23%; +40 K) if their carbon can become graphite, against 85 K for guessing their median. Many of the published ones are only upper bounds, and one is disputed. On the old cases, which are no test of the changes, it grew the metal in 19 of the 24 that did (RPBE in 4, and rev-vdW-DF2 in 2 if every adsorbate crowds every other), and wrongly in 3 of the 11 that didn't. It was off by 78 K (16%; +58 K) in 18 lowest reported temperatures of growth, against 47 K for guessing, and by 267 K (50%; +255 K) in 8 of decomposition, or 126 K (24%; +37 K) with graphite, against 86 K. Temperatures outside 50 to 650 °C count as those ends, and without graphite 9 of the 15 precursors didn't decompose below 650 °C. Most of the processes that grew the metal burn the ligands of Ru, Rh or Ir, and none confirms the model's growth from a chloride, or of a silicide or an aluminide. The model also missed our pass mark on published processes for Co, Cu, Ni, Pt, W and four nitrides, with no silicide or aluminide among them. They were listed beforehand, but the model was then changed after runs on closely related cycles, and a few weren't calculated. In rev-vdW-DF2 it grew the metal in 13 of 15 that did (7 if every adsorbate crowds every other, and 4 in RPBE), though two of those were only a Cu precursor's own decomposition. The count stayed at 13 until more of nitrogen's steps were added, which made it 14, but that came after these results had been seen, so the gain is no test. It grew the metal in just 2 of 12 more that had been set aside as poorer tests. It grew a conducting nitride in 2 of 10 that did, and only from 450 °C. Of 28 that gave an oxide, another nitride or nothing, it wrongly grew the conductor in 11 (4 with that crowding), and nothing in 14. With O₂ or O₃ as the only co-reactant, all 12 processes of Co, Cu, Ni and W really gave oxides, but it gave the metal in 7. It was off by a mean 122 K (23% of the absolute temperature; +89 K with its sign) in 11 lowest reported temperatures of growth, most of all on the nitrides, against 79 K for guessing their median. In 11 temperatures of decomposition, many only bounds and none on Cu or Ni, it was off by 264 K (51%; +264 K), or 135 K (26%; +84 K) with graphite, against 66 K. Those figures count as 650 °C the 2 that didn't grow below that, and the 7 that didn't decompose (1 with graphite)."], "members": [{"member": "Cu(P(CH3)3)(acac)", "note": "No temperature can be given in RPBE. Perhaps lower in rev-vdW-DF2, r²SCAN+rVV10 and optB88-vdW. The precursor's carbon has no sink in the model's main runs, so any that stays shuts the face, and limits the growth by assumption. A lack of deposition by the precursor alone, or a window's upper end, is therefore no sign that it's stable. In the other limit, if its carbon can also become graphite with no barrier, which may be too easy, the precursor alone first goes on depositing at 50 °C in rev-vdW-DF2.", "rev-vdW-DF2": 323.0, "r²SCAN+rVV10": 323.0, "optB88-vdW": 323.0}, {"member": "Cu(P(CH3)3)Cp", "note": "No temperature can be given in rev-vdW-DF2, r²SCAN+rVV10, optB88-vdW and RPBE. As the precursor lands, a ligand already lets go of much of its hold on the metal, so its binding includes that, and its first barriers aren't those of the whole molecule. Whether a search finds such a form is partly chance, and can make similar precursors' binding differ by over 2 eV. The precursor's carbon has no sink in the model's main runs, so any that stays shuts the face, and limits the growth by assumption. A lack of deposition by the precursor alone, or a window's upper end, is therefore no sign that it's stable. In the other limit, if its carbon can also become graphite with no barrier, which may be too easy, the precursor alone first goes on depositing at 400 °C in rev-vdW-DF2."}, {"member": "Cu(acac)2", "note": "No temperature can be given in RPBE. With shared crowding, none. As the precursor lands, a ligand already lets go of much of its hold on the metal, so its binding includes that, and its first barriers aren't those of the whole molecule. Whether a search finds such a form is partly chance, and can make similar precursors' binding differ by over 2 eV. The precursor's carbon has no sink in the model's main runs, so any that stays shuts the face, and limits the growth by assumption. A lack of deposition by the precursor alone, or a window's upper end, is therefore no sign that it's stable. In the other limit, if its carbon can also become graphite with no barrier, which may be too easy, the precursor alone first goes on depositing at 450 °C in rev-vdW-DF2.", "rev-vdW-DF2": 923.0, "r²SCAN+rVV10": 923.0, "optB88-vdW": 923.0}, {"member": "Cu(dmap)2", "note": "No temperature can be given in RPBE. Perhaps lower in rev-vdW-DF2, r²SCAN+rVV10 and optB88-vdW. Published ALD with this precursor runs at 80 to 175 °C, so any deposition by itself there, and the unlimited growth that follows from it, are probably false. As the precursor lands, a ligand already lets go of much of its hold on the metal, so its binding includes that, and its first barriers aren't those of the whole molecule. Whether a search finds such a form is partly chance, and can make similar precursors' binding differ by over 2 eV. The precursor's carbon has no sink in the model's main runs, so any that stays shuts the face, and limits the growth by assumption. A lack of deposition by the precursor alone, or a window's upper end, is therefore no sign that it's stable. In the other limit, if its carbon can also become graphite with no barrier, which may be too easy, the precursor alone first goes on depositing at 50 °C in rev-vdW-DF2.", "rev-vdW-DF2": 323.0, "r²SCAN+rVV10": 323.0, "optB88-vdW": 323.0}, {"member": "Cu(hfac)(cod)", "note": "No temperature can be given in RPBE. Perhaps lower in rev-vdW-DF2, r²SCAN+rVV10 and optB88-vdW. As the precursor lands, a ligand already lets go of much of its hold on the metal, so its binding includes that, and its first barriers aren't those of the whole molecule. Whether a search finds such a form is partly chance, and can make similar precursors' binding differ by over 2 eV. The precursor's carbon has no sink in the model's main runs, so any that stays shuts the face, and limits the growth by assumption. A lack of deposition by the precursor alone, or a window's upper end, is therefore no sign that it's stable. In the other limit, if its carbon can also become graphite with no barrier, which may be too easy, the precursor alone first goes on depositing at 50 °C in rev-vdW-DF2.", "rev-vdW-DF2": 323.0, "r²SCAN+rVV10": 323.0, "optB88-vdW": 323.0}, {"member": "Cu(hfac)(vtms)", "note": "No temperature can be given in rev-vdW-DF2, r²SCAN+rVV10, optB88-vdW and RPBE. The precursor's carbon has no sink in the model's main runs, so any that stays shuts the face, and limits the growth by assumption. A lack of deposition by the precursor alone, or a window's upper end, is therefore no sign that it's stable. In the other limit, if its carbon can also become graphite with no barrier, which may be too easy, the precursor alone still stops up to 650 °C in rev-vdW-DF2. Other residues, or fragments that don't reach bare C, can still shut the face, so that is no sign of stability either."}, {"member": "Cu(hfac)2", "note": "No temperature can be given in rev-vdW-DF2, r²SCAN+rVV10, optB88-vdW and RPBE. As the precursor lands, a ligand already lets go of much of its hold on the metal, so its binding includes that, and its first barriers aren't those of the whole molecule. Whether a search finds such a form is partly chance, and can make similar precursors' binding differ by over 2 eV. The precursor's carbon has no sink in the model's main runs, so any that stays shuts the face, and limits the growth by assumption. A lack of deposition by the precursor alone, or a window's upper end, is therefore no sign that it's stable. In the other limit, if its carbon can also become graphite with no barrier, which may be too easy, the precursor alone still stops up to 650 °C in rev-vdW-DF2. Other residues, or fragments that don't reach bare C, can still shut the face, so that is no sign of stability either."}, {"member": "[Cu(Me-amd)]2", "note": "As the precursor lands, a ligand already lets go of much of its hold on the metal, so its binding includes that, and its first barriers aren't those of the whole molecule. Whether a search finds such a form is partly chance, and can make similar precursors' binding differ by over 2 eV. The precursor's carbon has no sink in the model's main runs, so any that stays shuts the face, and limits the growth by assumption. A lack of deposition by the precursor alone, or a window's upper end, is therefore no sign that it's stable.", "rev-vdW-DF2": 398.0, "r²SCAN+rVV10": 348.0, "optB88-vdW": 398.0, "RPBE": 698.0}, {"member": "[Cu(iPr-amd)]2", "note": "No temperature can be given in RPBE. Perhaps lower in rev-vdW-DF2, r²SCAN+rVV10 and optB88-vdW. As the precursor lands, a ligand already lets go of much of its hold on the metal, so its binding includes that, and its first barriers aren't those of the whole molecule. Whether a search finds such a form is partly chance, and can make similar precursors' binding differ by over 2 eV. The precursor's carbon has no sink in the model's main runs, so any that stays shuts the face, and limits the growth by assumption. A lack of deposition by the precursor alone, or a window's upper end, is therefore no sign that it's stable. In the other limit, if its carbon can also become graphite with no barrier, which may be too easy, the precursor alone first goes on depositing at 50 °C in rev-vdW-DF2.", "rev-vdW-DF2": 323.0, "r²SCAN+rVV10": 323.0, "optB88-vdW": 323.0}, {"member": "[CuCl]3", "note": "None up to 923 K in RPBE. For this halide the functionals may err downhill. rev-vdW-DF2's enthalpy of 1/4 [CuCl]4(g) → Cu(s) + 1/2 Cl2(g) at 25 °C is 0.72 eV, 28% under ωB97M-V's 1.00 (which uses the metal's measured sublimation), and optB88-vdW's is near it. So their growth, above all by the precursor alone, may be false or begin too cold. In rev-vdW-DF2 CuCl's dose is over 10,000 times its vapour pressure at 50 °C, so it would probably just condense there. The model doesn't let it, so any growth there may be false.", "rev-vdW-DF2": 773.0, "r²SCAN+rVV10": 798.0, "optB88-vdW": 798.0}, {"member": "[CuI]3", "note": "For this halide the functionals may err downhill. rev-vdW-DF2's enthalpy of 1/4 [CuI]4(g) → Cu(s) + 1/2 I2(g) at 25 °C is 0.16 eV, 62% under ωB97M-V's 0.42 (which uses the metal's measured sublimation), and optB88-vdW's is near it. So their growth, above all by the precursor alone, may be false or begin too cold. In rev-vdW-DF2 CuI's dose is over 10,000 times its vapour pressure at 50 to 175 °C, so it would probably just condense there. The model doesn't let it, so any growth there may be false.", "rev-vdW-DF2": 598.0, "r²SCAN+rVV10": 673.0, "optB88-vdW": 598.0, "RPBE": 548.0}], "agreement": {"margin": 25.0, "all methods but RPBE": {"on_each_member's_sign": {"agree": 8, "disagree": 0}, "on_each_pair's_order": {"agree": 18, "disagree": 0, "too_close_to_tell": 10}}, "all methods": {"on_each_member's_sign": {"agree": 8, "disagree": 0}, "on_each_pair's_order": {"agree": 17, "disagree": 1, "too_close_to_tell": 10}}, "r²SCAN+rVV10 against rev-vdW-DF2": {"on_each_member's_sign": {"agree": 8, "disagree": 0}, "on_each_pair's_order": {"agree": 18, "disagree": 0, "too_close_to_tell": 10}, "mean_difference": 6.25, "mean_absolute_difference_as_percent_of_the_mean_size": 3.8, "mean_absolute_difference_in_changes_between_members_as_percent_of_their_mean_size": 13.6}, "optB88-vdW against rev-vdW-DF2": {"on_each_member's_sign": {"agree": 8, "disagree": 0}, "on_each_pair's_order": {"agree": 22, "disagree": 0, "too_close_to_tell": 6}, "mean_difference": 3.12, "mean_absolute_difference_as_percent_of_the_mean_size": 0.6, "mean_absolute_difference_in_changes_between_members_as_percent_of_their_mean_size": 2.4}, "RPBE against rev-vdW-DF2": {"on_each_member's_sign": {"agree": 2, "disagree": 0}, "on_each_pair's_order": {"agree": 0, "disagree": 1}, "mean_absolute_difference_as_percent_of_the_mean_size": 35.1, "mean_absolute_difference_in_changes_between_members_as_percent_of_their_mean_size": 175.0}}}, {"quantity": "the lowest temperature at which one dose of the precursor by itself leaves a C atom a nm² in broken ligands, in K", "methods_and_checks": ["Our own mean-field simulations of thermal ALD on one face of the film, every 25 °C from 50 to 650 °C, with rate constants from plane-wave DFT: rev-vdW-DF2's structures and vibrations, and each functional's single points. The model has only the film's own surface and buries free carbon only where a quantity says so, so it can miss the decomposition that ends a real window. It assumes that by-products never return, so that an uphill cycle can run, that a dose of Si or B limits itself, and that just one layer of a compound film can react in a cycle, and mixes freely. It also assumes that H and a co-reactant's own species don't crowd the precursor's, though in DFT's layers they do. Many windows rest on that, so a note gives rev-vdW-DF2's value with shared crowding where it differs. Each cycle has its own list of steps, whose choice can change a carbon-bearing precursor's growth hundreds of times, and decide whether there is any. A full layer can jam, since a step's products need their whole size in it, which can give a false lack of growth. Growth can be very sensitive to those sizes: making one residue 7% smaller cut one cycle's a hundredfold, and giving fragments that differ only in H their own sizes, in place of one, moved some onsets by over 200 K, in several functionals alike. Growth counts as the film's where it's near its composition, the precursor doesn't go on depositing with its residues, and no one foreign solid stays favoured, with over one atom a nm² of its foreign elements on the face, through all the doses (in unlimited growth, the precursor's) of the last cycle, or of most of the last ones where they swing. One usually is after some dose, so a real film may be impure. Growth doesn't count as self-limited where a longer dose of the precursor, or of a co-reactant with Al or Zn, was found to raise the deposit steeply, to several layers. All four functionals put every checked deposition from a halide, a carbonyl or RuO4 too far uphill, by about half of its enthalpy's mean size, so a lack of growth, or etching, may be false even where they agree. This model missed our pass mark against published processes (70% of each outcome right, and temperatures within 50 K, better than guessing their median and 75% in order). So did an earlier version, whose cases guided its changes. It ran at its own doses, on flat faces, and is fitted to no case, but wasn't built blind to any. Growth counted, self-limited or not, at any temperature that the paper tried, unless one foreign solid stayed favoured. The figures are rev-vdW-DF2's. Its new cases are too few for a pass. Of 6 processes that grew the metal, it grew it in 3, but all of those are just old cases with one more dose. In 6 that grew an oxide or a nitride, it grew no metal, but nothing else either. For 7 precursors, its temperatures of decomposition were a mean 219 K from the published ones (42% of the absolute temperature; +162 K with its sign), or 120 K (23%; +40 K) if their carbon can become graphite, against 85 K for guessing their median. Many of the published ones are only upper bounds, and one is disputed. On the old cases, which are no test of the changes, it grew the metal in 19 of the 24 that did (RPBE in 4, and rev-vdW-DF2 in 2 if every adsorbate crowds every other), and wrongly in 3 of the 11 that didn't. It was off by 78 K (16%; +58 K) in 18 lowest reported temperatures of growth, against 47 K for guessing, and by 267 K (50%; +255 K) in 8 of decomposition, or 126 K (24%; +37 K) with graphite, against 86 K. Temperatures outside 50 to 650 °C count as those ends, and without graphite 9 of the 15 precursors didn't decompose below 650 °C. Most of the processes that grew the metal burn the ligands of Ru, Rh or Ir, and none confirms the model's growth from a chloride, or of a silicide or an aluminide. The model also missed our pass mark on published processes for Co, Cu, Ni, Pt, W and four nitrides, with no silicide or aluminide among them. They were listed beforehand, but the model was then changed after runs on closely related cycles, and a few weren't calculated. In rev-vdW-DF2 it grew the metal in 13 of 15 that did (7 if every adsorbate crowds every other, and 4 in RPBE), though two of those were only a Cu precursor's own decomposition. The count stayed at 13 until more of nitrogen's steps were added, which made it 14, but that came after these results had been seen, so the gain is no test. It grew the metal in just 2 of 12 more that had been set aside as poorer tests. It grew a conducting nitride in 2 of 10 that did, and only from 450 °C. Of 28 that gave an oxide, another nitride or nothing, it wrongly grew the conductor in 11 (4 with that crowding), and nothing in 14. With O₂ or O₃ as the only co-reactant, all 12 processes of Co, Cu, Ni and W really gave oxides, but it gave the metal in 7. It was off by a mean 122 K (23% of the absolute temperature; +89 K with its sign) in 11 lowest reported temperatures of growth, most of all on the nitrides, against 79 K for guessing their median. In 11 temperatures of decomposition, many only bounds and none on Cu or Ni, it was off by 264 K (51%; +264 K), or 135 K (26%; +84 K) with graphite, against 66 K. Those figures count as 650 °C the 2 that didn't grow below that, and the 7 that didn't decompose (1 with graphite)."], "members": [{"member": "Cu(P(CH3)3)(acac)", "note": "None up to 923 K in RPBE. Perhaps lower in r²SCAN+rVV10. The precursor's carbon has no sink in the model's main runs, so any that stays shuts the face, and limits the growth by assumption. A lack of deposition by the precursor alone, or a window's upper end, is therefore no sign that it's stable. In the other limit, if its carbon can also become graphite with no barrier, which may be too easy, the precursor alone first goes on depositing at 50 °C in rev-vdW-DF2.", "rev-vdW-DF2": 398.0, "r²SCAN+rVV10": 323.0, "optB88-vdW": 448.0}, {"member": "Cu(P(CH3)3)Cp", "note": "None up to 923 K in RPBE. With shared crowding, 623 K. As the precursor lands, a ligand already lets go of much of its hold on the metal, so its binding includes that, and its first barriers aren't those of the whole molecule. Whether a search finds such a form is partly chance, and can make similar precursors' binding differ by over 2 eV. The precursor's carbon has no sink in the model's main runs, so any that stays shuts the face, and limits the growth by assumption. A lack of deposition by the precursor alone, or a window's upper end, is therefore no sign that it's stable. In the other limit, if its carbon can also become graphite with no barrier, which may be too easy, the precursor alone first goes on depositing at 400 °C in rev-vdW-DF2.", "rev-vdW-DF2": 598.0, "r²SCAN+rVV10": 598.0, "optB88-vdW": 623.0}, {"member": "Cu(acac)2", "note": "None up to 923 K in RPBE. Perhaps lower in r²SCAN+rVV10. As the precursor lands, a ligand already lets go of much of its hold on the metal, so its binding includes that, and its first barriers aren't those of the whole molecule. Whether a search finds such a form is partly chance, and can make similar precursors' binding differ by over 2 eV. The precursor's carbon has no sink in the model's main runs, so any that stays shuts the face, and limits the growth by assumption. A lack of deposition by the precursor alone, or a window's upper end, is therefore no sign that it's stable. In the other limit, if its carbon can also become graphite with no barrier, which may be too easy, the precursor alone first goes on depositing at 450 °C in rev-vdW-DF2.", "rev-vdW-DF2": 398.0, "r²SCAN+rVV10": 323.0, "optB88-vdW": 448.0}, {"member": "Cu(dmap)2", "note": "None up to 923 K in rev-vdW-DF2, optB88-vdW and RPBE. Published ALD with this precursor runs at 80 to 175 °C, so any deposition by itself there, and the unlimited growth that follows from it, are probably false. As the precursor lands, a ligand already lets go of much of its hold on the metal, so its binding includes that, and its first barriers aren't those of the whole molecule. Whether a search finds such a form is partly chance, and can make similar precursors' binding differ by over 2 eV. The precursor's carbon has no sink in the model's main runs, so any that stays shuts the face, and limits the growth by assumption. A lack of deposition by the precursor alone, or a window's upper end, is therefore no sign that it's stable. In the other limit, if its carbon can also become graphite with no barrier, which may be too easy, the precursor alone first goes on depositing at 50 °C in rev-vdW-DF2.", "r²SCAN+rVV10": 698.0}, {"member": "Cu(hfac)(cod)", "note": "None up to 923 K in RPBE. As the precursor lands, a ligand already lets go of much of its hold on the metal, so its binding includes that, and its first barriers aren't those of the whole molecule. Whether a search finds such a form is partly chance, and can make similar precursors' binding differ by over 2 eV. The precursor's carbon has no sink in the model's main runs, so any that stays shuts the face, and limits the growth by assumption. A lack of deposition by the precursor alone, or a window's upper end, is therefore no sign that it's stable. In the other limit, if its carbon can also become graphite with no barrier, which may be too easy, the precursor alone first goes on depositing at 50 °C in rev-vdW-DF2.", "r²SCAN+rVV10": 348.0, "optB88-vdW": 398.0}, {"member": "Cu(hfac)(vtms)", "note": "None up to 923 K in RPBE. The precursor's carbon has no sink in the model's main runs, so any that stays shuts the face, and limits the growth by assumption. A lack of deposition by the precursor alone, or a window's upper end, is therefore no sign that it's stable. In the other limit, if its carbon can also become graphite with no barrier, which may be too easy, the precursor alone still stops up to 650 °C in rev-vdW-DF2. Other residues, or fragments that don't reach bare C, can still shut the face, so that is no sign of stability either.", "r²SCAN+rVV10": 348.0, "optB88-vdW": 398.0}, {"member": "Cu(hfac)2", "note": "None up to 923 K in RPBE. As the precursor lands, a ligand already lets go of much of its hold on the metal, so its binding includes that, and its first barriers aren't those of the whole molecule. Whether a search finds such a form is partly chance, and can make similar precursors' binding differ by over 2 eV. The precursor's carbon has no sink in the model's main runs, so any that stays shuts the face, and limits the growth by assumption. A lack of deposition by the precursor alone, or a window's upper end, is therefore no sign that it's stable. In the other limit, if its carbon can also become graphite with no barrier, which may be too easy, the precursor alone still stops up to 650 °C in rev-vdW-DF2. Other residues, or fragments that don't reach bare C, can still shut the face, so that is no sign of stability either.", "optB88-vdW": 398.0}, {"member": "[Cu(Me-amd)]2", "note": "None up to 923 K in RPBE. As the precursor lands, a ligand already lets go of much of its hold on the metal, so its binding includes that, and its first barriers aren't those of the whole molecule. Whether a search finds such a form is partly chance, and can make similar precursors' binding differ by over 2 eV. The precursor's carbon has no sink in the model's main runs, so any that stays shuts the face, and limits the growth by assumption. A lack of deposition by the precursor alone, or a window's upper end, is therefore no sign that it's stable.", "rev-vdW-DF2": 398.0, "r²SCAN+rVV10": 423.0, "optB88-vdW": 698.0}, {"member": "[Cu(iPr-amd)]2", "note": "Perhaps lower in rev-vdW-DF2 and r²SCAN+rVV10. As the precursor lands, a ligand already lets go of much of its hold on the metal, so its binding includes that, and its first barriers aren't those of the whole molecule. Whether a search finds such a form is partly chance, and can make similar precursors' binding differ by over 2 eV. The precursor's carbon has no sink in the model's main runs, so any that stays shuts the face, and limits the growth by assumption. A lack of deposition by the precursor alone, or a window's upper end, is therefore no sign that it's stable. In the other limit, if its carbon can also become graphite with no barrier, which may be too easy, the precursor alone first goes on depositing at 50 °C in rev-vdW-DF2.", "rev-vdW-DF2": 323.0, "r²SCAN+rVV10": 323.0, "optB88-vdW": 348.0, "RPBE": 723.0}]}, {"quantity": "the lowest temperature at which the precursor by itself goes on depositing if its carbon can also become graphite with no barrier, in K", "methods_and_checks": ["Our own mean-field simulations of thermal ALD on one face of the film, every 25 °C from 50 to 650 °C, with rate constants from plane-wave DFT: rev-vdW-DF2's structures and vibrations, and each functional's single points. The model has only the film's own surface and buries free carbon only where a quantity says so, so it can miss the decomposition that ends a real window. It assumes that by-products never return, so that an uphill cycle can run, that a dose of Si or B limits itself, and that just one layer of a compound film can react in a cycle, and mixes freely. It also assumes that H and a co-reactant's own species don't crowd the precursor's, though in DFT's layers they do. Many windows rest on that, so a note gives rev-vdW-DF2's value with shared crowding where it differs. Each cycle has its own list of steps, whose choice can change a carbon-bearing precursor's growth hundreds of times, and decide whether there is any. A full layer can jam, since a step's products need their whole size in it, which can give a false lack of growth. Growth can be very sensitive to those sizes: making one residue 7% smaller cut one cycle's a hundredfold, and giving fragments that differ only in H their own sizes, in place of one, moved some onsets by over 200 K, in several functionals alike. Growth counts as the film's where it's near its composition, the precursor doesn't go on depositing with its residues, and no one foreign solid stays favoured, with over one atom a nm² of its foreign elements on the face, through all the doses (in unlimited growth, the precursor's) of the last cycle, or of most of the last ones where they swing. One usually is after some dose, so a real film may be impure. Growth doesn't count as self-limited where a longer dose of the precursor, or of a co-reactant with Al or Zn, was found to raise the deposit steeply, to several layers. All four functionals put every checked deposition from a halide, a carbonyl or RuO4 too far uphill, by about half of its enthalpy's mean size, so a lack of growth, or etching, may be false even where they agree. This model missed our pass mark against published processes (70% of each outcome right, and temperatures within 50 K, better than guessing their median and 75% in order). So did an earlier version, whose cases guided its changes. It ran at its own doses, on flat faces, and is fitted to no case, but wasn't built blind to any. Growth counted, self-limited or not, at any temperature that the paper tried, unless one foreign solid stayed favoured. The figures are rev-vdW-DF2's. Its new cases are too few for a pass. Of 6 processes that grew the metal, it grew it in 3, but all of those are just old cases with one more dose. In 6 that grew an oxide or a nitride, it grew no metal, but nothing else either. For 7 precursors, its temperatures of decomposition were a mean 219 K from the published ones (42% of the absolute temperature; +162 K with its sign), or 120 K (23%; +40 K) if their carbon can become graphite, against 85 K for guessing their median. Many of the published ones are only upper bounds, and one is disputed. On the old cases, which are no test of the changes, it grew the metal in 19 of the 24 that did (RPBE in 4, and rev-vdW-DF2 in 2 if every adsorbate crowds every other), and wrongly in 3 of the 11 that didn't. It was off by 78 K (16%; +58 K) in 18 lowest reported temperatures of growth, against 47 K for guessing, and by 267 K (50%; +255 K) in 8 of decomposition, or 126 K (24%; +37 K) with graphite, against 86 K. Temperatures outside 50 to 650 °C count as those ends, and without graphite 9 of the 15 precursors didn't decompose below 650 °C. Most of the processes that grew the metal burn the ligands of Ru, Rh or Ir, and none confirms the model's growth from a chloride, or of a silicide or an aluminide. The model also missed our pass mark on published processes for Co, Cu, Ni, Pt, W and four nitrides, with no silicide or aluminide among them. They were listed beforehand, but the model was then changed after runs on closely related cycles, and a few weren't calculated. In rev-vdW-DF2 it grew the metal in 13 of 15 that did (7 if every adsorbate crowds every other, and 4 in RPBE), though two of those were only a Cu precursor's own decomposition. The count stayed at 13 until more of nitrogen's steps were added, which made it 14, but that came after these results had been seen, so the gain is no test. It grew the metal in just 2 of 12 more that had been set aside as poorer tests. It grew a conducting nitride in 2 of 10 that did, and only from 450 °C. Of 28 that gave an oxide, another nitride or nothing, it wrongly grew the conductor in 11 (4 with that crowding), and nothing in 14. With O₂ or O₃ as the only co-reactant, all 12 processes of Co, Cu, Ni and W really gave oxides, but it gave the metal in 7. It was off by a mean 122 K (23% of the absolute temperature; +89 K with its sign) in 11 lowest reported temperatures of growth, most of all on the nitrides, against 79 K for guessing their median. In 11 temperatures of decomposition, many only bounds and none on Cu or Ni, it was off by 264 K (51%; +264 K), or 135 K (26%; +84 K) with graphite, against 66 K. Those figures count as 650 °C the 2 that didn't grow below that, and the 7 that didn't decompose (1 with graphite)."], "members": [{"member": "Cu(P(CH3)3)(acac)", "note": "No temperature can be given in RPBE. Perhaps lower in rev-vdW-DF2, r²SCAN+rVV10 and optB88-vdW. The precursor's carbon has no sink in the model's main runs, so any that stays shuts the face, and limits the growth by assumption. A lack of deposition by the precursor alone, or a window's upper end, is therefore no sign that it's stable. In the other limit, if its carbon can also become graphite with no barrier, which may be too easy, the precursor alone first goes on depositing at 50 °C in rev-vdW-DF2.", "rev-vdW-DF2": 323.0, "r²SCAN+rVV10": 323.0, "optB88-vdW": 323.0}, {"member": "Cu(P(CH3)3)Cp", "note": "No temperature can be given in RPBE. With shared crowding, 698 K. As the precursor lands, a ligand already lets go of much of its hold on the metal, so its binding includes that, and its first barriers aren't those of the whole molecule. Whether a search finds such a form is partly chance, and can make similar precursors' binding differ by over 2 eV. The precursor's carbon has no sink in the model's main runs, so any that stays shuts the face, and limits the growth by assumption. A lack of deposition by the precursor alone, or a window's upper end, is therefore no sign that it's stable. In the other limit, if its carbon can also become graphite with no barrier, which may be too easy, the precursor alone first goes on depositing at 400 °C in rev-vdW-DF2.", "rev-vdW-DF2": 673.0, "r²SCAN+rVV10": 673.0, "optB88-vdW": 673.0}, {"member": "Cu(acac)2", "note": "No temperature can be given in RPBE. With shared crowding, 748 K. As the precursor lands, a ligand already lets go of much of its hold on the metal, so its binding includes that, and its first barriers aren't those of the whole molecule. Whether a search finds such a form is partly chance, and can make similar precursors' binding differ by over 2 eV. The precursor's carbon has no sink in the model's main runs, so any that stays shuts the face, and limits the growth by assumption. A lack of deposition by the precursor alone, or a window's upper end, is therefore no sign that it's stable. In the other limit, if its carbon can also become graphite with no barrier, which may be too easy, the precursor alone first goes on depositing at 450 °C in rev-vdW-DF2.", "rev-vdW-DF2": 723.0, "r²SCAN+rVV10": 723.0, "optB88-vdW": 723.0}, {"member": "Cu(dmap)2", "note": "No temperature can be given in RPBE. Perhaps lower in rev-vdW-DF2, r²SCAN+rVV10 and optB88-vdW. Published ALD with this precursor runs at 80 to 175 °C, so any deposition by itself there, and the unlimited growth that follows from it, are probably false. As the precursor lands, a ligand already lets go of much of its hold on the metal, so its binding includes that, and its first barriers aren't those of the whole molecule. Whether a search finds such a form is partly chance, and can make similar precursors' binding differ by over 2 eV. The precursor's carbon has no sink in the model's main runs, so any that stays shuts the face, and limits the growth by assumption. A lack of deposition by the precursor alone, or a window's upper end, is therefore no sign that it's stable. In the other limit, if its carbon can also become graphite with no barrier, which may be too easy, the precursor alone first goes on depositing at 50 °C in rev-vdW-DF2.", "rev-vdW-DF2": 323.0, "r²SCAN+rVV10": 323.0, "optB88-vdW": 323.0}, {"member": "Cu(hfac)(cod)", "note": "No temperature can be given in RPBE. Perhaps lower in rev-vdW-DF2, r²SCAN+rVV10 and optB88-vdW. As the precursor lands, a ligand already lets go of much of its hold on the metal, so its binding includes that, and its first barriers aren't those of the whole molecule. Whether a search finds such a form is partly chance, and can make similar precursors' binding differ by over 2 eV. The precursor's carbon has no sink in the model's main runs, so any that stays shuts the face, and limits the growth by assumption. A lack of deposition by the precursor alone, or a window's upper end, is therefore no sign that it's stable. In the other limit, if its carbon can also become graphite with no barrier, which may be too easy, the precursor alone first goes on depositing at 50 °C in rev-vdW-DF2.", "rev-vdW-DF2": 323.0, "r²SCAN+rVV10": 323.0, "optB88-vdW": 323.0}, {"member": "Cu(hfac)(vtms)", "note": "No temperature can be given in rev-vdW-DF2, r²SCAN+rVV10, optB88-vdW and RPBE. The precursor's carbon has no sink in the model's main runs, so any that stays shuts the face, and limits the growth by assumption. A lack of deposition by the precursor alone, or a window's upper end, is therefore no sign that it's stable. In the other limit, if its carbon can also become graphite with no barrier, which may be too easy, the precursor alone still stops up to 650 °C in rev-vdW-DF2. Other residues, or fragments that don't reach bare C, can still shut the face, so that is no sign of stability either."}, {"member": "Cu(hfac)2", "note": "No temperature can be given in rev-vdW-DF2, r²SCAN+rVV10, optB88-vdW and RPBE. As the precursor lands, a ligand already lets go of much of its hold on the metal, so its binding includes that, and its first barriers aren't those of the whole molecule. Whether a search finds such a form is partly chance, and can make similar precursors' binding differ by over 2 eV. The precursor's carbon has no sink in the model's main runs, so any that stays shuts the face, and limits the growth by assumption. A lack of deposition by the precursor alone, or a window's upper end, is therefore no sign that it's stable. In the other limit, if its carbon can also become graphite with no barrier, which may be too easy, the precursor alone still stops up to 650 °C in rev-vdW-DF2. Other residues, or fragments that don't reach bare C, can still shut the face, so that is no sign of stability either."}, {"member": "[Cu(Me-amd)]2", "note": "As the precursor lands, a ligand already lets go of much of its hold on the metal, so its binding includes that, and its first barriers aren't those of the whole molecule. Whether a search finds such a form is partly chance, and can make similar precursors' binding differ by over 2 eV. The precursor's carbon has no sink in the model's main runs, so any that stays shuts the face, and limits the growth by assumption. A lack of deposition by the precursor alone, or a window's upper end, is therefore no sign that it's stable.", "rev-vdW-DF2": 398.0, "r²SCAN+rVV10": 348.0, "optB88-vdW": 398.0, "RPBE": 698.0}, {"member": "[Cu(iPr-amd)]2", "note": "No temperature can be given in RPBE. Perhaps lower in rev-vdW-DF2, r²SCAN+rVV10 and optB88-vdW. As the precursor lands, a ligand already lets go of much of its hold on the metal, so its binding includes that, and its first barriers aren't those of the whole molecule. Whether a search finds such a form is partly chance, and can make similar precursors' binding differ by over 2 eV. The precursor's carbon has no sink in the model's main runs, so any that stays shuts the face, and limits the growth by assumption. A lack of deposition by the precursor alone, or a window's upper end, is therefore no sign that it's stable. In the other limit, if its carbon can also become graphite with no barrier, which may be too easy, the precursor alone first goes on depositing at 50 °C in rev-vdW-DF2.", "rev-vdW-DF2": 323.0, "r²SCAN+rVV10": 323.0, "optB88-vdW": 323.0}], "agreement": {"margin": 25.0, "all methods but RPBE": {"on_each_member's_sign": {"agree": 7, "disagree": 0}, "on_each_pair's_order": {"agree": 11, "disagree": 0, "too_close_to_tell": 10}}, "all methods": {"on_each_member's_sign": {"agree": 7, "disagree": 0}, "on_each_pair's_order": {"agree": 11, "disagree": 0, "too_close_to_tell": 10}}, "r²SCAN+rVV10 against rev-vdW-DF2": {"on_each_member's_sign": {"agree": 7, "disagree": 0}, "on_each_pair's_order": {"agree": 11, "disagree": 0, "too_close_to_tell": 10}, "mean_difference": -7.14, "mean_absolute_difference_as_percent_of_the_mean_size": 1.6, "mean_absolute_difference_in_changes_between_members_as_percent_of_their_mean_size": 7.6}, "optB88-vdW against rev-vdW-DF2": {"on_each_member's_sign": {"agree": 7, "disagree": 0}, "on_each_pair's_order": {"agree": 15, "disagree": 0, "too_close_to_tell": 6}, "mean_difference": 0.0, "mean_absolute_difference_as_percent_of_the_mean_size": 0.0, "mean_absolute_difference_in_changes_between_members_as_percent_of_their_mean_size": 0.0}}}, {"quantity": "the width of the film's window of self-limited growth up to 400 °C, in K (25 for each temperature in it)", "methods_and_checks": ["Our own mean-field simulations of thermal ALD on one face of the film, every 25 °C from 50 to 650 °C, with rate constants from plane-wave DFT: rev-vdW-DF2's structures and vibrations, and each functional's single points. The model has only the film's own surface and buries free carbon only where a quantity says so, so it can miss the decomposition that ends a real window. It assumes that by-products never return, so that an uphill cycle can run, that a dose of Si or B limits itself, and that just one layer of a compound film can react in a cycle, and mixes freely. It also assumes that H and a co-reactant's own species don't crowd the precursor's, though in DFT's layers they do. Many windows rest on that, so a note gives rev-vdW-DF2's value with shared crowding where it differs. Each cycle has its own list of steps, whose choice can change a carbon-bearing precursor's growth hundreds of times, and decide whether there is any. A full layer can jam, since a step's products need their whole size in it, which can give a false lack of growth. Growth can be very sensitive to those sizes: making one residue 7% smaller cut one cycle's a hundredfold, and giving fragments that differ only in H their own sizes, in place of one, moved some onsets by over 200 K, in several functionals alike. Growth counts as the film's where it's near its composition, the precursor doesn't go on depositing with its residues, and no one foreign solid stays favoured, with over one atom a nm² of its foreign elements on the face, through all the doses (in unlimited growth, the precursor's) of the last cycle, or of most of the last ones where they swing. One usually is after some dose, so a real film may be impure. Growth doesn't count as self-limited where a longer dose of the precursor, or of a co-reactant with Al or Zn, was found to raise the deposit steeply, to several layers. All four functionals put every checked deposition from a halide, a carbonyl or RuO4 too far uphill, by about half of its enthalpy's mean size, so a lack of growth, or etching, may be false even where they agree. This model missed our pass mark against published processes (70% of each outcome right, and temperatures within 50 K, better than guessing their median and 75% in order). So did an earlier version, whose cases guided its changes. It ran at its own doses, on flat faces, and is fitted to no case, but wasn't built blind to any. Growth counted, self-limited or not, at any temperature that the paper tried, unless one foreign solid stayed favoured. The figures are rev-vdW-DF2's. Its new cases are too few for a pass. Of 6 processes that grew the metal, it grew it in 3, but all of those are just old cases with one more dose. In 6 that grew an oxide or a nitride, it grew no metal, but nothing else either. For 7 precursors, its temperatures of decomposition were a mean 219 K from the published ones (42% of the absolute temperature; +162 K with its sign), or 120 K (23%; +40 K) if their carbon can become graphite, against 85 K for guessing their median. Many of the published ones are only upper bounds, and one is disputed. On the old cases, which are no test of the changes, it grew the metal in 19 of the 24 that did (RPBE in 4, and rev-vdW-DF2 in 2 if every adsorbate crowds every other), and wrongly in 3 of the 11 that didn't. It was off by 78 K (16%; +58 K) in 18 lowest reported temperatures of growth, against 47 K for guessing, and by 267 K (50%; +255 K) in 8 of decomposition, or 126 K (24%; +37 K) with graphite, against 86 K. Temperatures outside 50 to 650 °C count as those ends, and without graphite 9 of the 15 precursors didn't decompose below 650 °C. Most of the processes that grew the metal burn the ligands of Ru, Rh or Ir, and none confirms the model's growth from a chloride, or of a silicide or an aluminide. The model also missed our pass mark on published processes for Co, Cu, Ni, Pt, W and four nitrides, with no silicide or aluminide among them. They were listed beforehand, but the model was then changed after runs on closely related cycles, and a few weren't calculated. In rev-vdW-DF2 it grew the metal in 13 of 15 that did (7 if every adsorbate crowds every other, and 4 in RPBE), though two of those were only a Cu precursor's own decomposition. The count stayed at 13 until more of nitrogen's steps were added, which made it 14, but that came after these results had been seen, so the gain is no test. It grew the metal in just 2 of 12 more that had been set aside as poorer tests. It grew a conducting nitride in 2 of 10 that did, and only from 450 °C. Of 28 that gave an oxide, another nitride or nothing, it wrongly grew the conductor in 11 (4 with that crowding), and nothing in 14. With O₂ or O₃ as the only co-reactant, all 12 processes of Co, Cu, Ni and W really gave oxides, but it gave the metal in 7. It was off by a mean 122 K (23% of the absolute temperature; +89 K with its sign) in 11 lowest reported temperatures of growth, most of all on the nitrides, against 79 K for guessing their median. In 11 temperatures of decomposition, many only bounds and none on Cu or Ni, it was off by 264 K (51%; +264 K), or 135 K (26%; +84 K) with graphite, against 66 K. Those figures count as 650 °C the 2 that didn't grow below that, and the 7 that didn't decompose (1 with graphite)."], "members": [{"member": "Cu(P(CH3)3)(acac)", "note": "With shared crowding, 75 K. The precursor's carbon has no sink in the model's main runs, so any that stays shuts the face, and limits the growth by assumption. A lack of deposition by the precursor alone, or a window's upper end, is therefore no sign that it's stable. In the other limit, if its carbon can also become graphite with no barrier, which may be too easy, the precursor alone first goes on depositing at 50 °C in rev-vdW-DF2. Growth counts as self-limited at 450 to 500 °C in rev-vdW-DF2; 450 to 650 °C in r²SCAN+rVV10; 475 to 500 °C in optB88-vdW, though it's unlimited at a lower temperature. Only thresholds tell the two apart, so it may still rise in step with the dose. Up to 400 °C the film is etched as CuI in only some functionals (250 to 400 °C in RPBE), so that may be their error. At 250 °C that gas's vapour pressure is about 1e-9 Pa in rev-vdW-DF2, 1e-13 Pa in r²SCAN+rVV10, 1e-9 Pa in optB88-vdW and 1e-1 Pa in RPBE.", "rev-vdW-DF2": 0.0, "r²SCAN+rVV10": 0.0, "optB88-vdW": 0.0, "RPBE": 0.0}, {"member": "Cu(P(CH3)3)Cp", "note": "With shared crowding, 75 K. The model keeps such atoms on top, for another dose to remove, so a real film may be less pure, or that solid. As the precursor lands, a ligand already lets go of much of its hold on the metal, so its binding includes that, and its first barriers aren't those of the whole molecule. Whether a search finds such a form is partly chance, and can make similar precursors' binding differ by over 2 eV. The precursor's carbon has no sink in the model's main runs, so any that stays shuts the face, and limits the growth by assumption. A lack of deposition by the precursor alone, or a window's upper end, is therefore no sign that it's stable. In the other limit, if its carbon can also become graphite with no barrier, which may be too easy, the precursor alone first goes on depositing at 400 °C in rev-vdW-DF2. Up to 400 °C the film is etched as CuI in only some functionals (250 to 400 °C in RPBE), so that may be their error. At 250 °C that gas's vapour pressure is about 1e-9 Pa in rev-vdW-DF2, 1e-13 Pa in r²SCAN+rVV10, 1e-9 Pa in optB88-vdW and 1e-1 Pa in RPBE.", "rev-vdW-DF2": 375.0, "r²SCAN+rVV10": 325.0, "optB88-vdW": 325.0, "RPBE": 0.0}, {"member": "Cu(acac)2", "note": "With shared crowding, 50 K. As the precursor lands, a ligand already lets go of much of its hold on the metal, so its binding includes that, and its first barriers aren't those of the whole molecule. Whether a search finds such a form is partly chance, and can make similar precursors' binding differ by over 2 eV. The precursor's carbon has no sink in the model's main runs, so any that stays shuts the face, and limits the growth by assumption. A lack of deposition by the precursor alone, or a window's upper end, is therefore no sign that it's stable. In the other limit, if its carbon can also become graphite with no barrier, which may be too easy, the precursor alone first goes on depositing at 450 °C in rev-vdW-DF2. Up to 400 °C the film is etched as CuI in only some functionals (250 to 400 °C in RPBE), so that may be their error. At 250 °C that gas's vapour pressure is about 1e-9 Pa in rev-vdW-DF2, 1e-13 Pa in r²SCAN+rVV10, 1e-9 Pa in optB88-vdW and 1e-1 Pa in RPBE.", "rev-vdW-DF2": 300.0, "r²SCAN+rVV10": 325.0, "optB88-vdW": 275.0, "RPBE": 0.0}, {"member": "Cu(dmap)2", "note": "Published ALD with this precursor runs at 80 to 175 °C, so any deposition by itself there, and the unlimited growth that follows from it, are probably false. As the precursor lands, a ligand already lets go of much of its hold on the metal, so its binding includes that, and its first barriers aren't those of the whole molecule. Whether a search finds such a form is partly chance, and can make similar precursors' binding differ by over 2 eV. The precursor's carbon has no sink in the model's main runs, so any that stays shuts the face, and limits the growth by assumption. A lack of deposition by the precursor alone, or a window's upper end, is therefore no sign that it's stable. In the other limit, if its carbon can also become graphite with no barrier, which may be too easy, the precursor alone first goes on depositing at 50 °C in rev-vdW-DF2. Up to 400 °C the film is etched as CuI in only some functionals (250 to 400 °C in RPBE), so that may be their error. At 250 °C that gas's vapour pressure is about 1e-9 Pa in rev-vdW-DF2, 1e-13 Pa in r²SCAN+rVV10, 1e-9 Pa in optB88-vdW and 1e-1 Pa in RPBE.", "rev-vdW-DF2": 0.0, "r²SCAN+rVV10": 0.0, "optB88-vdW": 0.0, "RPBE": 0.0}, {"member": "Cu(hfac)(cod)", "note": "With shared crowding, 25 K. At 400 °C rev-vdW-DF2 favours solid C after Cu(hfac)(cod), by 1.83 eV an atom. The model keeps such atoms on top, for another dose to remove, so a real film may be less pure, or that solid. As the precursor lands, a ligand already lets go of much of its hold on the metal, so its binding includes that, and its first barriers aren't those of the whole molecule. Whether a search finds such a form is partly chance, and can make similar precursors' binding differ by over 2 eV. The precursor's carbon has no sink in the model's main runs, so any that stays shuts the face, and limits the growth by assumption. A lack of deposition by the precursor alone, or a window's upper end, is therefore no sign that it's stable. In the other limit, if its carbon can also become graphite with no barrier, which may be too easy, the precursor alone first goes on depositing at 50 °C in rev-vdW-DF2. CuF leaves as fast as its vapour pressure in the model allows at 625 to 650 °C in r²SCAN+rVV10. That rate is an upper bound, and the pressure can be several powers of ten off, so any etching, onset or end of growth there is unsure. Growth counts as self-limited at 175 to 450 °C in rev-vdW-DF2; 200 to 575 °C in r²SCAN+rVV10; 350 to 450 °C in optB88-vdW, though it's unlimited at a lower temperature. Only thresholds tell the two apart, so it may still rise in step with the dose. Up to 400 °C the film is etched as CuI in only some functionals (250 to 400 °C in RPBE), so that may be their error. At 250 °C that gas's vapour pressure is about 1e-9 Pa in rev-vdW-DF2, 1e-13 Pa in r²SCAN+rVV10, 1e-9 Pa in optB88-vdW and 1e-1 Pa in RPBE.", "r²SCAN+rVV10": 150.0, "optB88-vdW": 75.0, "RPBE": 0.0}, {"member": "Cu(hfac)(vtms)", "note": "With shared crowding, 0 K. The precursor's carbon has no sink in the model's main runs, so any that stays shuts the face, and limits the growth by assumption. A lack of deposition by the precursor alone, or a window's upper end, is therefore no sign that it's stable. In the other limit, if its carbon can also become graphite with no barrier, which may be too easy, the precursor alone still stops up to 650 °C in rev-vdW-DF2. Other residues, or fragments that don't reach bare C, can still shut the face, so that is no sign of stability either. CuF leaves as fast as its vapour pressure in the model allows at 625 to 650 °C in r²SCAN+rVV10. That rate is an upper bound, and the pressure can be several powers of ten off, so any etching, onset or end of growth there is unsure. Up to 400 °C the film is etched as CuI in only some functionals (250 to 400 °C in RPBE), so that may be their error. At 250 °C that gas's vapour pressure is about 1e-9 Pa in rev-vdW-DF2, 1e-13 Pa in r²SCAN+rVV10, 1e-9 Pa in optB88-vdW and 1e-1 Pa in RPBE.", "RPBE": 0.0}, {"member": "Cu(hfac)2", "note": "With shared crowding, 0 K. As the precursor lands, a ligand already lets go of much of its hold on the metal, so its binding includes that, and its first barriers aren't those of the whole molecule. Whether a search finds such a form is partly chance, and can make similar precursors' binding differ by over 2 eV. The precursor's carbon has no sink in the model's main runs, so any that stays shuts the face, and limits the growth by assumption. A lack of deposition by the precursor alone, or a window's upper end, is therefore no sign that it's stable. In the other limit, if its carbon can also become graphite with no barrier, which may be too easy, the precursor alone still stops up to 650 °C in rev-vdW-DF2. Other residues, or fragments that don't reach bare C, can still shut the face, so that is no sign of stability either. CuF leaves as fast as its vapour pressure in the model allows at 625 to 650 °C in r²SCAN+rVV10. That rate is an upper bound, and the pressure can be several powers of ten off, so any etching, onset or end of growth there is unsure. Up to 400 °C the film is etched as CuI in only some functionals (250 to 400 °C in RPBE), so that may be their error. At 250 °C that gas's vapour pressure is about 1e-9 Pa in rev-vdW-DF2, 1e-13 Pa in r²SCAN+rVV10, 1e-9 Pa in optB88-vdW and 1e-1 Pa in RPBE.", "RPBE": 0.0}, {"member": "[Cu(Me-amd)]2", "note": "With shared crowding, 0 K. As the precursor lands, a ligand already lets go of much of its hold on the metal, so its binding includes that, and its first barriers aren't those of the whole molecule. Whether a search finds such a form is partly chance, and can make similar precursors' binding differ by over 2 eV. The precursor's carbon has no sink in the model's main runs, so any that stays shuts the face, and limits the growth by assumption. A lack of deposition by the precursor alone, or a window's upper end, is therefore no sign that it's stable. Up to 400 °C the film is etched as CuI in only some functionals (250 to 400 °C in RPBE), so that may be their error. At 250 °C that gas's vapour pressure is about 1e-9 Pa in rev-vdW-DF2, 1e-13 Pa in r²SCAN+rVV10, 1e-9 Pa in optB88-vdW and 1e-1 Pa in RPBE.", "rev-vdW-DF2": 75.0, "r²SCAN+rVV10": 0.0, "RPBE": 0.0}, {"member": "[Cu(iPr-amd)]2", "note": "As the precursor lands, a ligand already lets go of much of its hold on the metal, so its binding includes that, and its first barriers aren't those of the whole molecule. Whether a search finds such a form is partly chance, and can make similar precursors' binding differ by over 2 eV. The precursor's carbon has no sink in the model's main runs, so any that stays shuts the face, and limits the growth by assumption. A lack of deposition by the precursor alone, or a window's upper end, is therefore no sign that it's stable. In the other limit, if its carbon can also become graphite with no barrier, which may be too easy, the precursor alone first goes on depositing at 50 °C in rev-vdW-DF2. Up to 400 °C the film is etched as CuI in only some functionals (250 to 400 °C in RPBE), so that may be their error. At 250 °C that gas's vapour pressure is about 1e-9 Pa in rev-vdW-DF2, 1e-13 Pa in r²SCAN+rVV10, 1e-9 Pa in optB88-vdW and 1e-1 Pa in RPBE.", "rev-vdW-DF2": 0.0, "r²SCAN+rVV10": 0.0, "optB88-vdW": 0.0, "RPBE": 0.0}, {"member": "[CuCl]3", "note": "For this halide the functionals may err downhill. rev-vdW-DF2's enthalpy of 1/4 [CuCl]4(g) → Cu(s) + 1/2 Cl2(g) at 25 °C is 0.72 eV, 28% under ωB97M-V's 1.00 (which uses the metal's measured sublimation), and optB88-vdW's is near it. So their growth, above all by the precursor alone, may be false or begin too cold. In rev-vdW-DF2 CuCl's dose is over 10,000 times its vapour pressure at 50 °C, so it would probably just condense there. The model doesn't let it, so any growth there may be false. Up to 400 °C the film is etched as CuI in only some functionals (325 to 400 °C in RPBE), so that may be their error. At 325 °C that gas's vapour pressure is about 1e-6 Pa in rev-vdW-DF2, 1e-10 Pa in r²SCAN+rVV10, 1e-7 Pa in optB88-vdW and 1e1 Pa in RPBE.", "rev-vdW-DF2": 375.0, "r²SCAN+rVV10": 325.0, "optB88-vdW": 325.0, "RPBE": 150.0}, {"member": "[CuI]3", "note": "With shared crowding, 0 K. For this halide the functionals may err downhill. rev-vdW-DF2's enthalpy of 1/4 [CuI]4(g) → Cu(s) + 1/2 I2(g) at 25 °C is 0.16 eV, 62% under ωB97M-V's 0.42 (which uses the metal's measured sublimation), and optB88-vdW's is near it. So their growth, above all by the precursor alone, may be false or begin too cold. In rev-vdW-DF2 CuI's dose is over 10,000 times its vapour pressure at 50 to 175 °C, so it would probably just condense there. The model doesn't let it, so any growth there may be false.", "RPBE": 0.0}]}]}